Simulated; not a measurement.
{"material": "A free film of monoclinic (P2₁/c) Hf0.5Zr0.5O2 with (-111) faces, 5 layers of cations thick, at its crystal's own lattice, with 2 × (H2O taken up) on each face of the cell", "series": ["A free film of monoclinic (P2₁/c) Hf0.5Zr0.5O2 with (-111) faces, 5 layers of cations thick, at its crystal's own lattice, with both faces ended alike. What changes is the ending.", "A free film of a compound in the phase monoclinic (P2₁/c) with (-111) faces, 5 layers of cations thick, at its crystal's own lattice, with 2 × (H2O taken up) on each face of the cell. What changes is the compound.", "A free film of monoclinic (P2₁/c) Hf0.5Zr0.5O2 with (-111) faces, 5 layers of cations thick, at its crystal's own lattice, with n × (H2O taken up) on each face of the cell. What changes is the number n.", "A free film of monoclinic (P2₁/c) Hf0.5Zr0.5O2 with (-111) faces, at its crystal's own lattice, with 2 × (H2O taken up) on each face of the cell. What changes is the thickness.", "A free film of Hf0.5Zr0.5O2 with faces that come from the fluorite cube's {111}, 5 layers of cations thick, at its crystal's own lattice, with 2 × (H2O taken up) on each face of the cell. What changes is the phase and its face."], "method": "Plane-wave PAW DFT in VASP 6.6.1, with static nuclei and a 600 eV cutoff, on a neutral periodic film of Zr10Hf10O44H8 with 14 Å of vacuum and a dipole correction. It was cut from the crystal's r²SCAN+rVV10 structure (indexed on a cell of 5.107, 5.209 and 5.268 Å at 90.0°, 99.2° and 90.0°), with a face of 6.726 × 7.295 Å at 63.6°. Hf and Zr fill alternate planes, which cross the film. Energies are on a 1×2 k-mesh that is shifted off Γ. Levels are on a 2×2 one with Γ, which can miss a band's edge, and so are HSE06's energies, as differences from r²SCAN+rVV10's. One-shot HSE06 is HSE06's energy and levels on r²SCAN+rVV10's orbitals, without self-consistency. There is no vibrational energy, substrate or electrode. The learned potential PET-MAD, with an electrostatic term of ours, relaxed 1086 arrangements of a face on 1 cut of the crystal, with the inside held, and then 48 whole films. With its steps, r²SCAN+rVV10 relaxed 3 structures, and this is the lowest that keeps the phase. The others ended +0.11 and +0.12 eV from it. No larger cell was searched, and no other phase unless the film fell into it. Every atom was free, with no symmetry. The other functionals' values are single points on that structure and on its crystal's. By our own marks, a film keeps its phase if at most a twentieth of its middle layers' bonds break, as few are new, and as vectors they lie within 0.42 Å of the crystal's on average. A bond that moves by over 1.2 Å counts as broken.", "known_errors": ["r²SCAN+rVV10's adsorption energies of water, with no vibrations, against 10 heats measured on oxides' powders: 39% off on average (our mark is 25%), and 10 are too large in size; the changes between them are 59% off (mark 50%), and 26 of 33 go the right way. This missed our marks.", "r²SCAN+rVV10's adsorption energies of water and ammonia, with no vibrations, against 6 from thermal desorption off single faces of TiO2 and MgO: 24% off on average (our mark is 25%), and 5 are too large in size; the changes between them are 40% off (mark 50%), and 6 of 6 go the right way. This met our marks.", "r²SCAN+rVV10's surface energies with water, against 7 measured on powders: 62% off on average (our mark is 25%), and 0 are too large in size; the changes between them are 92% off (mark 50%), and 13 of 17 go the right way. This missed our marks.", "The crystals' ionisation energies in HSE06, one-shot or self-consistent, against 9 from photoemission on oxides and GaN: 7% off on average (our mark is 10%), and 3 are too large in size; the changes between them are 71% off (mark 50%), and 24 of 27 go the right way. This missed our marks.", "A search with twice the effort, from another seed, found a lower form, by over 0.02 J/m², in 3 of 34 films with an ending or moved ions that keep their phase. The largest gain was 0.09 J/m², or 8% of their mean surface energy.", "The records give the forms so found, but a film with no such start may have missed as much.", "With hydrogen on the faces, the levels depend on which of several nearly tied arrangements is lowest. In 33 of our first 94 watered films with several forms, those within 0.1 eV of each other differed by over 0.5 eV in the vacuum's step, and by up to 1.9 eV, or 30% of an ionisation energy.", "In PBEsol, Quantum ESPRESSO's energies for each area differ from VASP's by 1.1% on average, in 82 of our bare films.", "On average over the 306 of our bare Hf0.5Zr0.5O2 films that had both, one-shot HSE06 differs from self-consistent HSE06 by 0.2% in the energy for each area, +0.05 eV (+0.6%) in the ionisation energy and +0.13 eV (+2.4%) in the gap."], "thickness_at_the_crystal's_density_nm": 1.57, "r²SCAN+rVV10_phase": "Of the 50 bonds that its middle has as cut, it has broken 0, and it has made 0 new. As vectors they lie 0.04 Å from the crystal's. The coordination there is 6.7. So it keeps its phase.", "energies": {"about": "The film's energy over that of its crystal and the gases, for the area of its two faces, so it's their mean. The cell takes up 4 H2O, as free molecules at 0 K.", "surface_energy_J_per_m2": {"r²SCAN+rVV10": 0.336, "r²SCAN": 0.211, "PBEsol": 0.169, "LDA": 0.115, "one-shot HSE06": 0.222, "spread_as_percent_of_the_main_value": 66}, "the_compound's_usual_phase": "monoclinic (P2₁/c)", "the_film's_energy_over_that_phase's_crystal_and_the_gases_meV_per_cation": {"r²SCAN+rVV10": 92.3, "r²SCAN": 58.0, "PBEsol": 46.3, "LDA": 31.5, "one-shot HSE06": 60.8}, "coverage": "4.55 × (H2O taken up) per nm²", "energy_of_the_change_from_the_bare_film_eV": {"for": "each (H2O taken up)", "r²SCAN+rVV10": -1.499, "r²SCAN": -1.351, "PBEsol": -1.315, "LDA": -1.683, "one-shot HSE06": -1.181, "methods_agree_on_the_sign": "yes"}}, "r²SCAN+rVV10_stress": {"about": "The film's stress beyond its crystal's, as the mean of its two faces. It's positive where a face would shrink, and x is along the cell's first axis.", "surface_stress_N_per_m": {"xx": 1.79, "yy": 2.14, "xy": -0.65}}, "levels_eV": {"the_top's_vacuum_over_the_bottom's": {"r²SCAN+rVV10": 0.05, "r²SCAN": 0.05, "PBEsol": 0.05, "LDA": 0.04}, "about_the_edges": "Against the vacuum beside each face. The film's own edges are its last filled and first empty levels, wherever in the film they lie. The crystal's edges are those of the bulk, placed by the mean potential at the middle layers' cations, so they leave out surface states and confinement.", "the_film's_own_edges": {"r²SCAN+rVV10": {"top": {"ionisation_energy": 6.59, "electron_affinity": 2.25}, "bottom": {"ionisation_energy": 6.54, "electron_affinity": 2.2}, "gap": 4.34}, "one-shot HSE06": {"top": {"ionisation_energy": 7.32, "electron_affinity": 1.8}, "bottom": {"ionisation_energy": 7.27, "electron_affinity": 1.74}, "gap": 5.53}}, "the_crystal's_edges": {"r²SCAN+rVV10": {"top": {"ionisation_energy": 6.6, "electron_affinity": 2.33}, "bottom": {"ionisation_energy": 6.55, "electron_affinity": 2.28}, "gap": 4.27}, "one-shot HSE06": {"top": {"ionisation_energy": 7.33, "electron_affinity": 1.89}, "bottom": {"ionisation_energy": 7.28, "electron_affinity": 1.83}, "gap": 5.44}}, "change_in_the_crystal's_ionisation_energy_from_the_bare_film_as_the_faces'_mean": {"r²SCAN+rVV10": -0.64, "one-shot HSE06": -0.64, "methods_agree_on_the_sign": "yes"}, "a_triplet's_energy_over_this_state_in_r²SCAN+rVV10": "about 4.6. "}, "r²SCAN+rVV10_structure": {"about": "Coordinations are Hoppe's effective ones, with their weighted bond lengths. An anion's charge is Bader's, with its hydrogens'. A face's anions are those down to 1.2 Å under its outer layer of cations.", "space_group_within_0.05_A": "P1", "its_cut_leaves_two_like_faces": true, "the_crystal": {"coordination": 6.7, "bond_A": 2.134, "bader_charge_e": 2.67, "anions": ["4 O on 3 cations at 2.09 Å, -1.31 e", "4 O on 4 cations at 2.20 Å, -1.36 e"]}, "layers_of_cations_from_the_top": {"coordination": [6.5, 6.8, 6.7, 6.8, 6.5], "bond_A": [2.138, 2.133, 2.132, 2.133, 2.136], "bader_charge_e": [2.66, 2.67, 2.67, 2.67, 2.66]}, "spacings_between_them_A": [3.153, 3.159, 3.158, 3.152], "their_changes_from_the_crystal's_percent": [0.2, 0.4, 0.4, 0.1], "each_face's_anions_and_any_foreign_ones_inside": {"top": ["4 O on 3 cations at 2.13 Å, -1.32 e", "2 O on 4 cations at 2.18 Å, -1.36 e", "1 OH on 1 cation at 2.09 Å, -0.69 e", "1 OH on 2 cations at 2.20 Å, -0.69 e", "1 OH2 on 1 cation at 2.31 Å, +0.01 e"], "bottom": ["4 O on 3 cations at 2.13 Å, -1.32 e", "2 O on 4 cations at 2.18 Å, -1.36 e", "1 OH on 1 cation at 2.10 Å, -0.70 e", "1 OH on 2 cations at 2.20 Å, -0.70 e", "1 OH2 on 1 cation at 2.28 Å, +0.02 e"]}, "cell_A": [[6.726, 0.0, 0.0], [3.239, 6.537, 0.0], [0.0, 0.0, 31.8]], "fractional_positions": {"H": "0.5566 0.7576 0.7791; 0.9948 0.8573 0.7763; 0.2472 0.7028 0.7738; 0.7102 0.3665 0.7550; 0.9902 0.5310 0.2458; 0.4798 0.1806 0.2282; 0.7340 0.0302 0.2276; 0.1758 0.1178 0.2209", "O": "0.0925 0.7130 0.7731; 0.4898 0.6913 0.7620; 0.7688 0.2322 0.7418; 0.1628 0.3384 0.7241; 0.6977 0.8822 0.7192; 0.3926 0.5139 0.7008; 0.1230 0.8975 0.6999; 0.7978 0.5375 0.6790; 0.3585 0.0583 0.6704; 0.7205 0.1785 0.6599; 0.0828 0.6115 0.6396; 0.4565 0.7166 0.6277; 0.0115 0.2422 0.6216; 0.6955 0.8881 0.6041; 0.4191 0.2655 0.5948; 0.0983 0.9143 0.5789; 0.6617 0.4348 0.5731; 0.0191 0.5507 0.5614; 0.3957 0.9661 0.5392; 0.7562 0.0883 0.5281; 0.3134 0.6115 0.5221; 0.9995 0.2565 0.5064; 0.7235 0.6332 0.4944; 0.4009 0.2834 0.4794; 0.9645 0.8040 0.4740; 0.3211 0.9218 0.4619; 0.6990 0.3355 0.4400; 0.0594 0.4573 0.4290; 0.6163 0.9807 0.4225; 0.3040 0.6247 0.4063; 0.0266 0.0016 0.3962; 0.7033 0.6527 0.3800; 0.2644 0.1756 0.3745; 0.6314 0.2808 0.3618; 0.0002 0.7050 0.3413; 0.3616 0.8319 0.3313; 0.9175 0.3558 0.3224; 0.6000 0.9929 0.3032; 0.3274 0.3753 0.2988; 0.0149 0.0117 0.2829; 0.5587 0.5514 0.2779; 0.9370 0.6615 0.2602; 0.2412 0.1845 0.2382; 0.6330 0.1742 0.2301", "Hf": "0.5121 0.2027 0.7064; 0.4791 0.7533 0.6978; 0.8138 0.5793 0.6114; 0.7736 0.1288 0.5967; 0.1173 0.9471 0.5116; 0.0765 0.4969 0.4984; 0.4209 0.3164 0.4118; 0.3779 0.8689 0.3991; 0.7142 0.6886 0.3132; 0.6828 0.2407 0.2982", "Zr": "0.0350 0.6507 0.7039; 0.0036 0.2024 0.6889; 0.3405 0.0239 0.6023; 0.2968 0.5757 0.5900; 0.6420 0.3959 0.5031; 0.6005 0.9452 0.4899; 0.9455 0.7636 0.4046; 0.9045 0.3129 0.3902; 0.2397 0.1373 0.3034; 0.2069 0.6877 0.2946"}}, "run_times": ["a crystal's r²SCAN+rVV10 relaxation in VASP, with steps from PET-MAD (12 atoms): 255 s on 16 vCPUs (AMD EPYC).", "a search of the faces with the learned potential PET-MAD, 5 runs (60 to 72 atoms): 226 to 1,101 s each on 16 vCPUs (AMD EPYC, Intel Xeon).", "a film's r²SCAN+rVV10 relaxation in VASP, with steps from PET-MAD, 4 runs (60 to 72 atoms): 648 to 1,083 s each on 16 vCPUs (AMD EPYC, Intel Xeon).", "relaxations with the learned potential PET-MAD, 2 runs (60 to 72 atoms): 37 to 50 s each on 8 vCPUs (AMD EPYC, Intel Xeon).", "a film's single points in VASP, in r²SCAN+rVV10, r²SCAN, PBEsol and the LDA, with Bader's charges by critic2, 2 runs (60 to 72 atoms): 1,114 to 1,228 s each on 16 vCPUs (AMD EPYC, Intel Xeon).", "a film's r²SCAN+rVV10 single point in VASP, as a triplet (72 atoms): 3,072 s on 16 vCPUs (Intel Xeon).", "a film's one-shot HSE06 single point in VASP, after one in r²SCAN+rVV10 (72 atoms): 752 s on 32 vCPUs (Intel Xeon).", "a crystal's single points in VASP, in r²SCAN+rVV10, r²SCAN, PBEsol and the LDA, with Bader's charges by critic2 (12 atoms): 233 s on 8 vCPUs (AMD EPYC).", "a crystal's one-shot HSE06 single point in VASP, after one in r²SCAN+rVV10, 2 runs (12 atoms): 210 to 269 s each on 8 vCPUs (AMD EPYC).", "a crystal's single points in VASP, in r²SCAN+rVV10, r²SCAN, PBEsol and the LDA, with Bader's charges by critic2 (12 atoms): 322 s on 16 vCPUs (AMD EPYC).", "a film's one-shot HSE06 single point in VASP, after one in r²SCAN+rVV10 (60 atoms): 1,235 s on 16 vCPUs (Intel Xeon).", "a molecule's r²SCAN+rVV10 relaxation in VASP, and its single points in the other functionals (3 atoms): 457 s on 16 vCPUs (AMD EPYC)."]}